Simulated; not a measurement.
{"formula": "TaMn2Ga5", "space_group": "I4/mmm", "property": "orbital make-up of the electronic states", "method": {"name": "r²SCAN, with Löwdin's projections of the states", "program": "our DFT code", "known_error": "In our tests on 61 crystals, our DFT code and VASP agreed within 0.05 eV on a centre and 1 point on a share nine times in ten, but another choice of orbitals often changes a share by 10 to 60% of itself, and typically moves a centre by 0.1 eV, or by 0.3 for an early metal's d and 0.7 for a metal's p."}, "notes": ["Our DFT code projects the states on free atoms' orbitals, made orthogonal by Löwdin's method, and our own script averages over energy, so counts and shares are approximate.", "A shell's centre is the mean energy of the middle 80% of its filled states, over all its element's atoms, and its marks are the means around their 10% and 90% points. Its count includes its share of the bonds, so a formally empty shell has one too.", "Energies are from the Fermi level, and states are counted down to −12 eV, or −17 for Ta 5d, Ga 4s and Ga 4p. A shell may have gaps between its marks, so its centre is a mean and needn't be a level. Weight in a distant band can pull a mark far out, and the centre too.", "Densities of states are of both spins, and are converged to about 5%, except beside narrow peaks and in dips. Those at the Fermi level are averaged over about 0.1 eV, so beside a steep edge they take in its tail.", "The rest of the states lies in shells that aren't named, such as most elements' outer s, or in no orbital, as between the atoms. Most metals' empty p shells aren't projected on, so their neighbours' counts and shares take in part of that weight.", "These states are calculated without spin–orbit coupling, which would split Ta 5d.", "The remaining notes are on the crystal's structure and ground state.", "r²SCAN can give a metal moments that are too large, or that the real one lacks, and can choose the wrong order."], "values": {"filled_shells": {"Ta 5d": {"electrons_per_atom": 4.3, "centre_eV": -2.97, "lower_mark_eV": -7.1, "upper_mark_eV": -0.7}, "Mn 3d": {"electrons_per_atom": 5.8, "centre_eV": -2.55, "lower_mark_eV": -4.6, "upper_mark_eV": -0.8}, "Ga 4s": {"electrons_per_atom": 1.0, "centre_eV": -7.45, "lower_mark_eV": -11.0, "upper_mark_eV": -3.1}, "Ga 4p": {"electrons_per_atom": 2.2, "centre_eV": -4.59, "lower_mark_eV": -9.5, "upper_mark_eV": -1.4}}, "states_at_the_fermi_level_per_eV_per_atom": 0.41, "mean_states_per_eV_per_atom_in_ranges_from_the_fermi_level": {"−1.5 to 0 eV": 0.4, "−0.3 to 0 eV": 0.37, "0 to 0.3 eV": 0.43, "0 to 1.5 eV": 0.53}, "shares_at_the_fermi_level_percent": {"Mn 3d": 37, "Ga 4p": 25, "Ta 5d": 21, "Ga 4s": 9, "the rest": 7}, "states_at_the_fermi_level_per_eV_per_atom_of_its_element": {"Ta 5d": 0.69, "Mn 3d": 0.61, "Ga 4s": 0.057, "Ga 4p": 0.16}}, "structure": {"cell": {"a": 3.851, "c": 15.859}, "sites": [["Ta", "2a", 0, 0, 0], ["Mn", "4e", 0, 0, 0.2461], ["Ga", "2b", 0, 0, 0.5], ["Ga", "8g", 0, 0.5, 0.1353]], "relaxed_in": "r²SCAN", "starting_structure": "a calculated one from the Alexandria database"}, "ground_state": {"method": "r²SCAN", "program": "our DFT code", "energy_above_hull_meV_per_atom": 62, "magnetic_order": "ferromagnetic"}, "notes_on_the_results": {"notes": ["Within 1.5 eV of the Fermi level the density of states, per eV and atom and averaged over about 0.1 eV, is highest (0.75) at the upper end of that range. Within 1.5 eV of the Fermi level it is lowest (0.32) at −1.30 eV."]}, "run_times": {"this_property": ["Our DFT code, r²SCAN single point with density of states (8 atoms, 10×10×10 k-mesh, 18×18×18 k-mesh for the density of states, spin-polarised): 57 s on 16 vCPUs (AMD EPYC)."]}}